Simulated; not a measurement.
{"formula": "SmBi2O4I", "space_group": "P4/mmm", "property": "large polarons", "method": {"name": "r²SCAN, by Fröhlich's model and Feynman's solution of it, from the band masses, the Born charges and the vibrations at Γ", "program": "our DFT code", "known_error": "In our tests on six simple semiconductors and halides, the electrons' coupling lay within 20% of the value that follows from measurements in five (listed by Devreese, arXiv:cond-mat/0004497) and was half of it in CuCl (whose measured phonon we took from memory), and holes, edges of d or f bands and compounds of Pb, Bi or Po weren't tested; none of those tests used our PAW files with 4f in the core."}, "notes": ["Spin–orbit coupling is left out. Where an edge is made of the levels of Bi or I, other than s levels, it can change that carrier's mass severalfold, and the other values change with the mass.", "With 4f held in the core, the band edges are those of the other electrons, and the real crystal may have a 4f level between them.", "Masses are in electron masses, at the polar phonons' energy from each band edge, and α is the Fröhlich coupling. The model leaves out short-range forces, which can trap a carrier whatever its α.", "The remaining notes are on the crystal's structure and ground state.", "Sm is calculated as trivalent, with its 4f electrons held in the core, so their moment and levels are left out. Its PAW file is pslibrary's, regenerated with an added f projector that was set by agreement with VASP.", "Sm's empty 4f level may really lie below the conduction band, and narrow the gap.", "The gap in r²SCAN is typically 20 to 30% too narrow, by our tests."], "structure": {"cell": {"a": 3.951, "c": 9.713}, "sites": [["Sm", "1a", 0, 0, 0], ["Bi", "2h", 0.5, 0.5, 0.2569], ["O", "4i", 0, 0.5, 0.1466], ["I", "1b", 0, 0, 0.5]], "relaxed_in": "r²SCAN", "starting_structure": "a measured one from the Crystallography Open Database"}, "values": {"electron_frohlich_coupling": 1.26, "electron_polaron_binding_meV": 51, "electron_polaron_mass_m_e": 0.3, "hole_frohlich_coupling": 3.01, "hole_polaron_binding_meV": 122, "hole_polaron_mass_m_e": 2.5, "mean_longitudinal_polar_phonon_meV": 41}, "ground_state": {"method": "r²SCAN", "program": "our DFT code", "energy_above_hull_meV_per_atom": 0, "magnetic_order_without_4f_moments": "none"}, "notes_on_the_results": {"notes": ["ε∞ is 6.01 and ε₀ is 27.7, and 1/ε∞ − 1/ε₀, as a mean over directions, is 0.129. The longitudinal polar modes that screen most lie between 10 and 63 meV. One mean stands for them only roughly.", "Electrons, at Γ: the conductivity mass is 0.24, and α uses ⟨√m⟩² = 0.25. Summed over the polar modes, α is 1.26, and with a mean phonon of 40 meV the length √(ħ/2mω) is 19.6 Å. The polaron is bound by 51.5 meV, and its mass is 0.30.", "Holes, at X: the conductivity mass is 0.75, and α uses ⟨√m⟩² = 1.4. Summed over the polar modes, α is 3.01, and with a mean phonon of 39 meV the length √(ħ/2mω) is 8.5 Å. The polaron is bound by 122 meV, and its mass is 2.5. With the band's anisotropy, the coupling adds to the polaron's mass, to first order, as α = 5.12 would in a round band. By direction and band, the masses run from about 0.25 to 57 or more, so one mass stands for them only roughly. The band is no ellipsoid, and by a rough estimate its warping could change the polaron's mass by a tenth to a fifth.", "Each band within 0.12 eV of an edge is calculated out to 0.4 Å⁻¹ from it, and interpolated smoothly between the calculated directions. The conductivity mass is from the carriers' mean squared speed in those bands, by Boltzmann's weights. Their kT is set to two fifths of the phonons' energy, so that a parabolic band's current would be carried at that energy.", "For the coupling and the range of masses, a band is taken as a parabola in each direction, which understates α and the polaron's mass where it flattens further out. Where it doesn't reach the phonons' energy, the parabola is fitted where it comes nearest to that, and is rough. In the coupling, a split-off band counts by its Boltzmann factor at 300 K, or is left out if it's over 0.04 eV away and flat in some direction. A polaron's mass is the conductivity mass times the factor that Feynman's whole solution gives for the ellipsoid that best fits its band."]}, "run_times": {"this_property": ["Our DFT code, r²SCAN DFPT Γ-point phonons, permittivity and Born charges with their ground state (8 atoms, 100 k-points, 400-point k-mesh for the field's response in a reduced basis, 864-point k-mesh for the sum of the electric susceptibility): 2.1 min on 16 vCPUs (AMD EPYC).", "Our DFT code, r²SCAN single point with band energies, 2 runs (8 atoms, 64 k-points): 8 s (bands at 49 k-points) and 10 s (bands at 56 k-points) on 4 vCPUs (AMD EPYC).", "Our DFT code, r²SCAN single point with band energies (8 atoms, 64 k-points, bands at 169 k-points): 9 s on 16 vCPUs (Intel Xeon).", "Together these used 37 vCPU-minutes."]}}